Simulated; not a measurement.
{"formula": "YZr3F15", "space_group": "C2/c", "property": "Bader charges", "method": {"name": "r²SCAN, with Bader's analysis of the density", "program": "our DFT code", "known_error": "In our tests on over 100 crystals, our DFT code's and VASP's mean charges of an element differed by 0.01 e in the median, and by about 0.3 e at most, in perchlorates, where our DFT code's match a calculation with all the electrons."}, "notes": ["A Bader charge is not an oxidation state: in a salt it's usually smaller, and in an alloy it also counts how the atoms share the space.", "Our own script averages the atoms' charges, and gives any maximum of the density on a bond between two like atoms of a non-metal or metalloid to those atoms.", "The remaining notes are on the crystal's structure and ground state.", "The gap of a halide in r²SCAN is typically 25 to 35% too narrow, by our tests."], "values": {"mean_charges_e": {"Y": 2.45, "Zr": 2.93, "F": -0.75}, "mean_basin_volumes_Å3": {"Y": 11.5, "Zr": 9.5, "F": 14.0}}, "structure": {"cell": {"a": 10.419, "b": 12.389, "c": 8.096, "beta": 106.06}, "sites": [["Y", "4e", 0, 0.1779, 0.25], ["Zr", "4e", 0, 0.7535, 0.25], ["Zr", "8f", 0.2121, 0.4661, 0.3262], ["F", "4e", 0, 0.4678, 0.25], ["F", "8f", 0.0263, 0.2545, 0.003], ["F", "8f", 0.1263, 0.0631, 0.1481], ["F", "8f", 0.1414, 0.3639, 0.7794], ["F", "8f", 0.1418, 0.1317, 0.7797], ["F", "8f", 0.1493, 0.1022, 0.4707], ["F", "8f", 0.1535, 0.3091, 0.3177], ["F", "8f", 0.1648, 0.4843, 0.0543]], "relaxed_in": "r²SCAN", "starting_structure": "a calculated one from the Alexandria database"}, "ground_state": {"method": "r²SCAN", "program": "our DFT code", "energy_above_hull_meV_per_atom": 1, "magnetic_order": "none"}, "run_times": {"this_property": ["Our DFT code, r²SCAN single point with Bader charges (38 atoms, 84 k-points): 19 s on 16 vCPUs (AMD EPYC)."]}}